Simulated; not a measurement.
{"subject": "Diffusion of one Cr adatom on monolayer WSe₂", "series": ["Adatoms on monolayer WSe₂, in which the adatom changes", "Cr adatoms on free-standing monolayers, in which the monolayer changes"], "substrate": "The cell has W₁₆Se₃₂ and one adatom, in 13.20 × 13.20 Å at 60°, and is 18.8 Å high. The sheet is free-standing, with no atom held, and its unstrained r²SCAN+rVV10 lattice constant is 3.299 Å. The clean slab was relaxed in each semilocal method, also from one random shake, which found nothing lower by over 0.02 eV.", "method": {"r²SCAN+rVV10": "Plane-wave PAW in the DFT code, with a cutoff of 510 eV (the middle of a smooth one), 2 × 2 k-points centred on Γ, Gaussian smearing of 0.01 eV extrapolated to zero, and a dipole correction. Spin is collinear, with a free moment. Each site and saddle is converged to 0.03 eV/Å on DFT's own forces, and each saddle's DFT curvature along its path is negative or nearly zero, unless a doubt says otherwise. Forces had an SCF tolerance of 1e-6 eV an atom, which is looser than the default. Each energy had the default, and the program's search for lower electronic states.", "rev-vdW-DF2": "Converged in the same way at its own lattice constant (+0.2%), with a cutoff of 420 eV. Its points began at r²SCAN+rVV10's, and it had no search of its own for other sites or paths.", "PBEsol": "Converged in the same way at its own lattice constant (-0.9%), with a cutoff of 420 eV. Its points began at r²SCAN+rVV10's, and it had no search of its own for other sites or paths.", "HSE06+D3(BJ)": "Single points on r²SCAN+rVV10's structures, at 420 eV, with the search for lower electronic states. D3 has its published weights, under which its coefficients can jump along a path, so the barriers are HSE06's without it. Only each route's highest saddle was repeated.", "search": "The learned potential PET-OMat-S v1.0.0, corrected to this case's 19 r²SCAN+rVV10 points, proposed the structures. From 6 unlike places it found 2 sites and traced 2 paths between sites. Exchange with the surface's atoms isn't covered. Every energy here is DFT's, but which sites a saddle joins, and the stability of each point in other directions, rest on that corrected potential.", "left_out": "The energies have no zero-point or thermal part, and no spin–orbit coupling. The cell is neutral, and the surface has no defects but those named."}, "known_errors": ["Against 87 measured barriers on flat faces, mostly of metals, r²SCAN+rVV10's median error is 26% (0.08 eV), more often too high than too low, which misses our mark of 20%. Between cases that share an adatom or a substrate and differ by over 0.1 eV, it has the right order in 169 of 186 pairs, with a mean error of 47% of the mean difference. The measurements have errors too, and those of different laboratories sometimes differ severalfold. Only 9 of them aren't on metals (Ge(001), Si(001), TiO2(110), graphene), and there the median error is 31% (0.09 eV), or 26% in PBEsol.", "Against 26 measured adsorption energies of metal atoms, nearly all on metals, r²SCAN+rVV10's median error is 26% (0.53 eV; always guessing the measured median gives 15%), and it binds too strongly in 21. That misses our mark of 10%.", "A harder search from other starts, begun on another potential, was made for 10 random cases of this sort. It changed 1 of 8 barriers by over 0.03 eV (+0.03 eV), and 1 more had a value in only one of the searches. Rearranged structures are only met by chance, and it met one over 0.1 eV below the usual search's lowest in none of those cases. In one its lowest site was 0.4 eV (15%) higher.", "In 5 random cases on sheets, a wider cell changed barriers by a mean of 0.01 eV (2% of their mean size) and at most 0.02 eV, and adsorption energies by a mean of 0.03 eV (1% of their mean size) and at most 0.08 eV. In 1 case the larger cell gave no barrier."], "meanings": "An adsorption energy is from the clean slab and the free atom, and is negative where the atom binds. A barrier for hopping is the highest saddle on the lowest route that was found from the adatom's lowest site to a copy of it, less that site's energy. A structure counts as rearranged, and not as a site, if an atom of the slab has left its place, or if the adatom lies over 2 Å below where it would touch the slab from above (by covalent radii).", "energies_eV": {"barrier for hopping, in the easiest direction": {"r²SCAN+rVV10": 0.15, "HSE06": 0.059}, "adsorption energy": {"r²SCAN+rVV10": -0.885, "HSE06+D3(BJ)": -0.951}}, "agreement_between_methods": ["The barrier for hopping spans 0.169 eV among these 4 methods, or 116% of their mean size.", "The adsorption energy spans 0.142 eV among these 4 methods, or 15% of their mean size.", "They agree on the sign of each energy that more than one of them gives."], "rates_per_second": {"about": "At 25, 100, 250 and 400 °C, for crossing one copy of that saddle from the site that its barrier counts from, by transition-state theory with no tunnelling or recrossing. Every method takes r²SCAN+rVV10's prefactors, which treat the adatom alone, on a held slab, as a quantum harmonic oscillator. The prefactors haven't been checked against measurements, and an error of 0.1 eV in a barrier changes a rate 49-fold at 25 °C and 5.6-fold at 400 °C.", "hopping, in the easiest direction": {"prefactor": "3.8e12, 3.7e12, 3.7e12, 3.7e12 (from vibrations of 2.9, 2.9 and 3.3 THz at the site, and 2.4 and 3.1 THz across the saddle)", "note": "The barrier is under 3 kT from 25 °C in HSE06, and from 400 °C in r²SCAN+rVV10 and rev-vdW-DF2. The motion is then no longer by separate hops, and the rate is only a scale.", "r²SCAN+rVV10": "1.1e10, 3.5e10, 1.3e11, 2.8e11", "rev-vdW-DF2": "1.2e10, 3.8e10, 1.4e11, 2.9e11", "PBEsol": "5.3e8, 3.1e9, 2.4e10, 7.3e10", "HSE06": "3.8e11, 6.0e11, 1.0e12, 1.3e12", "fastest_over_slowest": "7.2e2, 1.9e2, 42, 18"}}, "routes_in_r²SCAN+rVV10": {"barrier for hopping, in the easiest direction": "Routes of this height span the whole plane. On the corrected potential one of them has 2 moves, of 1.9 and 1.9 Å, and advances by (1.6, 2.8) Å."}, "sites_and_saddles_in_r²SCAN+rVV10": {"lowest site": {"place": "the site above W", "nearest_neighbours_A": "3 Se at 2.64, 1 W at 3.44", "height_over_the_clean_slab's_outermost_atom_A": 1.81, "most_displaced_atom_of_the_slab": "Se, by 0.05 Å", "adatom's_Bader_charge_e": 0.47, "adatom's_Hirshfeld_moment_muB": 4.99, "cell's_moment_muB": 6.0, "highest_filled_and_lowest_empty_level_at_the_sampled_k_points_from_the_vacuum_eV": {"r²SCAN+rVV10": [-4.13, -3.43], "HSE06+D3(BJ)": [-3.91, -3.13]}, "atoms_around_the_adatom_A": "Cr 0.00 0.00 0.00; Se 0.00 -1.94 -1.78; Se -1.68 0.97 -1.78; Se 1.68 0.97 -1.78; W 0.00 0.00 -3.44; Se -3.31 -1.91 -1.81; Se 3.31 -1.91 -1.81; Se 0.00 3.82 -1.81"}, "saddle of the hop": {"energy_over_the_lowest_site_eV": 0.15, "place": "0.8 Å from a hexagon's centre", "nearest_neighbours_A": "2 Se at 2.69", "height_over_the_clean_slab's_outermost_atom_A": 2.12, "most_displaced_atom_of_the_slab": "Se, by 0.02 Å", "adatom's_Bader_charge_e": 0.38, "adatom's_Hirshfeld_moment_muB": 5.22, "cell's_moment_muB": 6.0, "highest_filled_and_lowest_empty_level_at_the_sampled_k_points_from_the_vacuum_eV": {"r²SCAN+rVV10": [-4.18, -3.37], "HSE06+D3(BJ)": [-3.98, -3.08]}, "adatom's_rough_share_of_the_motion_along_the_path": 0.97, "atoms_around_the_adatom_A": "Cr 0.00 0.00 0.00; Se -0.93 -1.38 -2.11; Se 0.73 1.50 -2.11; Se 2.36 -1.36 -2.11; Se -2.58 1.49 -2.11; W -0.93 0.54 -3.77"}, "other site 1": {"energy_over_the_lowest_site_eV": 0.099, "place": "a hexagon's centre", "nearest_neighbours_A": "3 Se at 2.76", "height_over_the_clean_slab's_outermost_atom_A": 2.01, "most_displaced_atom_of_the_slab": "Se, by 0.02 Å", "adatom's_Bader_charge_e": 0.42, "adatom's_Hirshfeld_moment_muB": 5.14, "cell's_moment_muB": 6.0, "highest_filled_and_lowest_empty_level_at_the_sampled_k_points_from_the_vacuum_eV": {"r²SCAN+rVV10": [-4.18, -3.36]}, "atoms_around_the_adatom_A": "Cr 0.00 0.00 0.00; Se 0.00 1.91 -1.99; Se 1.65 -0.96 -1.99; Se -1.66 -0.96 -1.99; W 1.65 0.95 -3.66; W 0.00 -1.91 -3.66; W -1.65 0.95 -3.66"}}, "clean_surface": {"band_edges_on_a_Γ_centred_3x3_mesh_from_the_vacuum_eV": {"r²SCAN+rVV10": [-5.35, -3.64], "HSE06+D3(BJ)": [-5.48, -3.44]}, "the_same_at_the_k_points_of_the_adatom's_runs,_which_can_miss_the_edges": {"r²SCAN+rVV10": [-5.51, -3.41], "HSE06+D3(BJ)": [-5.66, -3.18]}}, "free_atom": {"moment_muB": {"r²SCAN+rVV10": 6.0, "rev-vdW-DF2": 6.0, "PBEsol": 6.0, "HSE06+D3(BJ)": 6.0}}, "run_times": ["r²SCAN+rVV10 scan of a sheet's lattice constant in the DFT code (3 atoms): 15 s on 8 vCPUs (AMD EPYC).", "r²SCAN+rVV10 relaxation of a clean slab (48 atoms): 190 s on 16 vCPUs (AMD EPYC).", "search for sites and paths on the learned potential PET-OMat-S v1.0.0 (49 atoms): 42 s on 8 vCPUs (Intel Xeon).", "r²SCAN+rVV10 single points that steer the search in the DFT code, 3 runs (49 atoms): 154 to 889 s each on 16 vCPUs (AMD EPYC, Intel Xeon).", "search for sites and paths on the learned potential PET-OMat-S v1.0.0, corrected to the DFT points so far, 3 runs (49 atoms): 61 to 163 s each on 8 vCPUs (AMD EPYC).", "r²SCAN+rVV10 points that settle a minimum, and its search for lower states, in the DFT code, 2 runs (49 atoms): 514 to 606 s each on 16 vCPUs (Intel Xeon).", "r²SCAN+rVV10 points that settle a saddle, and its search for lower states, in the DFT code (49 atoms): 421 s on 16 vCPUs (AMD EPYC).", "r²SCAN+rVV10 single point of a clean slab, with the search for lower states, in the DFT code (48 atoms): 222 s on 16 vCPUs (AMD EPYC 9R45).", "r²SCAN+rVV10 states of a free atom in the DFT code (1 atoms): 31 s on 8 vCPUs (AMD EPYC).", "r²SCAN+rVV10 single point of a clean slab, for its band edges, in the DFT code (48 atoms): 8 s on one H200.", "r²SCAN+rVV10 single points for the adatom's vibrations in the DFT code, 2 runs (49 atoms): 323 to 475 s each on 16 vCPUs (AMD EPYC, Intel Xeon 6975P-C).", "rev-vdW-DF2 scan of a sheet's lattice constant in the DFT code (3 atoms): 22 s on 8 vCPUs (AMD EPYC).", "rev-vdW-DF2 relaxation of a clean slab, 2 runs (48 atoms): 28 to 226 s each on 16 vCPUs (Intel Xeon).", "rev-vdW-DF2 single point of a clean slab, with the search for lower states, in the DFT code (48 atoms): 161 s on 16 vCPUs (Intel Xeon).", "rev-vdW-DF2 states of a free atom in the DFT code (1 atoms): 19 s on 8 vCPUs (AMD EPYC).", "rev-vdW-DF2 points that settle a minimum, and its search for lower states, in the DFT code, 2 runs (49 atoms): 171 to 390 s each on 16 vCPUs (AMD EPYC, Intel Xeon).", "rev-vdW-DF2 points that settle a saddle, and its search for lower states, in the DFT code (49 atoms): 184 s on 16 vCPUs (Intel Xeon).", "PBEsol scan of a sheet's lattice constant in the DFT code (3 atoms): 18 s on 8 vCPUs (AMD EPYC).", "PBEsol relaxation of a clean slab, 2 runs (48 atoms): 20 to 72 s each on 16 vCPUs (AMD EPYC, Intel Xeon).", "PBEsol single point of a clean slab, with the search for lower states, in the DFT code (48 atoms): 121 s on 16 vCPUs (Intel Xeon).", "PBEsol states of a free atom in the DFT code (1 atoms): 10 s on 8 vCPUs (AMD EPYC).", "PBEsol points that settle a minimum, and its search for lower states, in the DFT code, 2 runs (49 atoms): 189 to 361 s each on 16 vCPUs (AMD EPYC, Intel Xeon).", "PBEsol points that settle a saddle, and its search for lower states, in the DFT code (49 atoms): 134 s on 16 vCPUs (AMD EPYC).", "HSE06+D3(BJ) single point of a clean slab, with the search for lower states, in the DFT code (48 atoms): 1,375 s on 32 vCPUs (AMD EPYC 9755).", "HSE06+D3(BJ) states of a free atom in the DFT code (1 atoms): 38 s on 8 vCPUs (AMD EPYC 9755).", "HSE06+D3(BJ) single point of a clean slab, for its band edges, in the DFT code (48 atoms): 103 s on 32 vCPUs (AMD EPYC 9755).", "HSE06+D3(BJ) single points, with the search for lower states, in the DFT code (49 atoms): 61 s on one H100."]}